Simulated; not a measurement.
{"material": "ZrO2 with Ca on 3.12% of the cation sites, compensating vacancies on 1.56% of the O sites and uncompensated vacancies on 1.56% of the O sites, stress-free", "series": ["ZrO2 with 1 Ca on cation sites, 1 anion vacancy and n uncompensated anion vacancies, in a cell of 32 formula units, stress-free: the number n changes", "Fluorite oxides with 1 Ca on cation sites, 1 anion vacancy and 1 uncompensated anion vacancy, in a cell of 32 formula units, stress-free: the host changes", "ZrO2 with 1 X on cation sites, 1 anion vacancy and 1 uncompensated anion vacancy, in a cell of 32 formula units, stress-free: the element X changes"], "method": "Plane-wave PAW DFT in our DFT code, with static nuclei, in a neutral periodic cell of 32 formula units, Zr31CaO62. Structures were searched with the learned potential PET-MAD, which also proposed the steps, and relaxed on r²SCAN+rVV10's forces at the k-point (¼, ¼, ¼). Values in r²SCAN, PBEsol and LDA are each relaxed again in that functional, on its own lattice, and HSE06's are single points on the r²SCAN+rVV10 structures. Energies, gaps and charges are taken on four k-points that include Γ, after a search for lower electronic states, which also tries spin in the main method, and in the others if the gap is narrow. A gap is between the last filled and the first empty level there, a defect's included. The smooth cutoff is centred at 570 eV, or 510 eV in HSE06. The cell's edges are free and its angles held, but for the monoclinic phase's own. The polar phase's long axis is a, its polar and spacer layers alternate along b, and its polar axis is c. Space groups are those of the pure oxides. Each phase was tested for a plateau by relaxing its atoms further, towards 0.001 eV/Å, and then its cell if they moved, and any fall of over 0.5 meV per formula unit was kept. The cations are in one fixed quasi-random arrangement. Coordinations are Hoppe's effective ones, with their weighted bond lengths. PET-MAD tried each compensating vacancy or guest anion on each site in turn, separately in each stress-free phase. Uncompensated vacancies were put in one at a time, and r²SCAN+rVV10 tried each on every distinct site of each stress-free phase. The search for the tetragonal phase leans against forms in which Hf and Zr lose their eighth bond, and of two searches for a sevenfold phase, one that keeps it whole is preferred to one that half collapses. Two cells' levels are lined up by the mean electrostatic potential at their O atoms. There is no vibrational, surface or interface energy.", "known_errors": ["The checks against measurements give mean differences, for r²SCAN+rVV10 unless another method is named. Our marks were set beforehand. A value's is in brackets, and changes between compositions or stresses have to be within 50% of their size, with 80% going the right way.", "The polar phase's lattice constants, against measured ones of HfO2 with Ce, Y or Zr and of ZrO2: 0.6% off on 16 values (mark 1%). This met our marks.", "The HSE06 gap, against a film of Hf0.5Zr0.5O2: 6% too high on 1 value (mark 10%). This met our marks.", "The tetragonal phase's energy over the monoclinic's at 0 K, against the heats of that change in hot HfO2 and ZrO2: 28% too high on 2 values (mark 30%); the change is 98% off. This missed our marks.", "Whether the dopants with which one lab found a high remanent polarisation (Y, La, Sr, Ba, Nd, Sm and Er) favour polar over monoclinic HfO2, at 6.25%, more than those with a low one (Al, Ga, In, Mg, Co and Ni): 42 of 42 pairs go the right way. This met our marks. The order within either group wasn't tested.", "Which way HfO2's phases move with more Y, Sr, Ba, Mg or Ce, against experiment: 5 of 6 go the right way. This met our marks. The wrong one is Mg's.", "Other dopants weren't checked, nor the effects of vacancies or strain.", "VASP's r²SCAN+rVV10 differs by 6% on 23 energies (of 36 meV per formula unit on average).", "In undoped crystals, on 33 energies (of 47 meV per formula unit on average), the differences from the RPA are 6% for r²SCAN+rVV10, 33% for r²SCAN, 13% for PBEsol, 35% for LDA and 50% for HSE06.", "A doped cell's stress-free phases are searched twice, the second time harder. So a lower form may remain.", "Another quasi-random arrangement of the dopants changed 84 energies between phases by 24% on average, and 28 meV per formula unit at most."], "energy_over_the_polar_phase_meV_per_formula_unit": {"monoclinic (P2₁/c)": {"r²SCAN+rVV10": -22.2, "r²SCAN": -37.9, "PBEsol": -40.1, "LDA": -27.2, "HSE06": -49.9, "methods_agree_on_the_sign": "yes"}, "antipolar orthorhombic (Pbca)": {"r²SCAN+rVV10": -11.4, "r²SCAN": -8.0, "PBEsol": -9.4, "LDA": -11.0, "HSE06": -5.1, "methods_agree_on_the_sign": "yes"}, "tetragonal (P4₂/nmc)": {"r²SCAN+rVV10": 10.7, "r²SCAN": 15.5, "PBEsol": 10.9, "LDA": -6.4, "HSE06": 16.4, "methods_agree_on_the_sign": "no"}}, "lowest_of_these": {"r²SCAN+rVV10": "monoclinic", "r²SCAN": "monoclinic", "PBEsol": "monoclinic", "LDA": "monoclinic", "HSE06": "monoclinic"}, "changes": {"from": "ZrO2 with Ca on 3.12% of the cation sites and compensating vacancies on 1.56% of the O sites, stress-free", "the monoclinic (P2₁/c) phase's energy over the polar phase's, in meV per formula unit": {"r²SCAN+rVV10": 6.7, "r²SCAN": 6.9, "PBEsol": 6.6, "LDA": 6.4, "HSE06": 8.0, "methods_agree_on_the_sign": "yes"}, "the antipolar orthorhombic (Pbca) phase's energy over the polar phase's, in meV per formula unit": {"r²SCAN+rVV10": 0.5, "r²SCAN": 0.6, "PBEsol": 0.0, "LDA": 0.0, "HSE06": 1.2, "methods_agree_on_the_sign": "too close to tell"}, "the tetragonal (P4₂/nmc) phase's energy over the polar phase's, in meV per formula unit": {"r²SCAN+rVV10": -2.9, "r²SCAN": -3.3, "PBEsol": -2.7, "LDA": -2.1, "HSE06": -3.5, "methods_agree_on_the_sign": "yes"}, "the polar phase's gap, in eV": {"r²SCAN+rVV10": -2.27, "r²SCAN": -2.3, "PBEsol": -2.12, "LDA": -2.16, "HSE06": -2.74, "methods_agree_on_the_sign": "yes"}, "the polar phase's last filled and first empty levels, in eV": {"HSE06": [2.7, -0.05]}}, "phases": {"polar orthorhombic (Pca2₁)": {"search": "The last vacancy had 63 distinct sites, and r²SCAN+rVV10 refined 6.", "r²SCAN+rVV10": {"a_b_c_A": [5.269, 5.061, 5.097], "volume_per_cation_site_A3": 33.98, "by_element": {"Ca": {"coordination": 5.9, "bond_A": 2.297, "bader_charge_e": 1.58}, "Zr": {"coordination": 6.5, "bond_A": 2.142, "bader_charge_e": 2.65}, "O": {"coordination": 3.4, "bond_A": 2.144, "bader_charge_e": -1.35}}, "mean_anion_shifts_from_fluorite_A": {"tetragonal_along_a": 0.35, "polar_along_c": 0.277, "antipolar_along_c": 0.274}, "rms_shift_from_the_pure_phase_A": 0.09}, "r²SCAN": {"a_b_c_A": [5.283, 5.073, 5.111]}, "PBEsol": {"a_b_c_A": [5.254, 5.051, 5.084]}, "LDA": {"a_b_c_A": [5.209, 5.016, 5.045]}, "gap_eV": {"r²SCAN+rVV10": 1.62, "r²SCAN": 1.65, "PBEsol": 1.37, "LDA": 1.3, "HSE06": 2.28}, "lowest_sites_found": [{"what": "anion vacancy", "bonded_sites": ["Zr", "Zr", "Zr", "Zr"], "nearest_dopant_A": 5.6, "nearest_vacancy_A": 4.2}, {"what": "anion vacancy", "bonded_sites": ["Ca", "Zr", "Zr"], "nearest_dopant_A": 2.0, "nearest_vacancy_A": 4.2}]}, "monoclinic (P2₁/c)": {"search": "The last vacancy had 63 distinct sites, and r²SCAN+rVV10 refined 6.", "r²SCAN+rVV10": {"a_b_c_A": [5.298, 5.137, 5.231], "angles_deg": [90.0, 90.0, 99.1], "volume_per_cation_site_A3": 35.15, "by_element": {"Ca": {"coordination": 5.9, "bond_A": 2.274, "bader_charge_e": 1.57}, "Zr": {"coordination": 6.5, "bond_A": 2.138, "bader_charge_e": 2.64}, "O": {"coordination": 3.4, "bond_A": 2.141, "bader_charge_e": -1.34}}}, "r²SCAN": {"a_b_c_A": [5.335, 5.162, 5.226], "angles_deg": [90.0, 90.0, 99.3]}, "PBEsol": {"a_b_c_A": [5.3, 5.136, 5.212], "angles_deg": [90.0, 90.0, 99.5]}, "LDA": {"a_b_c_A": [5.245, 5.092, 5.182], "angles_deg": [90.0, 90.0, 99.4]}, "gap_eV": {"r²SCAN+rVV10": 1.77, "r²SCAN": 1.81, "PBEsol": 1.51, "LDA": 1.45, "HSE06": 2.33}, "last_filled_and_first_empty_levels'_shifts_from_the_polar_phase_eV": {"HSE06": [-0.17, -0.12]}, "lowest_sites_found": [{"what": "anion vacancy", "bonded_sites": ["Zr", "Zr", "Zr", "Zr"], "nearest_dopant_A": 6.0, "nearest_vacancy_A": 4.3}, {"what": "anion vacancy", "bonded_sites": ["Ca", "Zr", "Zr"], "nearest_dopant_A": 2.1, "nearest_vacancy_A": 4.3}]}, "antipolar orthorhombic (Pbca)": {"search": "The last vacancy had 63 distinct sites, and r²SCAN+rVV10 refined 6.", "r²SCAN+rVV10": {"a_b_c_A": [5.261, 5.034, 5.097], "volume_per_cation_site_A3": 33.74, "by_element": {"Ca": {"coordination": 6.0, "bond_A": 2.304, "bader_charge_e": 1.58}, "Zr": {"coordination": 6.6, "bond_A": 2.145, "bader_charge_e": 2.65}, "O": {"coordination": 3.4, "bond_A": 2.146, "bader_charge_e": -1.35}}}, "r²SCAN": {"a_b_c_A": [5.269, 5.048, 5.112]}, "PBEsol": {"a_b_c_A": [5.247, 5.024, 5.085]}, "LDA": {"a_b_c_A": [5.209, 4.988, 5.043]}, "gap_eV": {"r²SCAN+rVV10": 1.69, "r²SCAN": 1.74, "PBEsol": 1.43, "LDA": 1.36, "HSE06": 2.31}, "last_filled_and_first_empty_levels'_shifts_from_the_polar_phase_eV": {"HSE06": [-0.05, -0.01]}, "lowest_sites_found": [{"what": "anion vacancy", "bonded_sites": ["Zr", "Zr", "Zr", "Zr"], "nearest_dopant_A": 5.7, "nearest_vacancy_A": 4.3}, {"what": "anion vacancy", "bonded_sites": ["Ca", "Zr", "Zr"], "nearest_dopant_A": 2.0, "nearest_vacancy_A": 4.3}]}, "tetragonal (P4₂/nmc)": {"search": "The last vacancy had 39 distinct sites, and r²SCAN+rVV10 refined 6.", "r²SCAN+rVV10": {"a_b_c_A": [5.184, 5.087, 5.09], "volume_per_cation_site_A3": 33.56, "by_element": {"Ca": {"coordination": 6.7, "bond_A": 2.323, "bader_charge_e": 1.58}, "Zr": {"coordination": 6.6, "bond_A": 2.154, "bader_charge_e": 2.66}, "O": {"coordination": 3.4, "bond_A": 2.157, "bader_charge_e": -1.35}}, "rms_shift_from_the_pure_phase_A": 0.12, "share_of_Hf_and_Zr_with_eight_bonds_of_those_that_vacancies_allow": 1}, "r²SCAN": {"a_b_c_A": [5.208, 5.099, 5.101]}, "PBEsol": {"a_b_c_A": [5.163, 5.075, 5.078]}, "LDA": {"a_b_c_A": [5.099, 5.036, 5.039]}, "gap_eV": {"r²SCAN+rVV10": 1.48, "r²SCAN": 1.51, "PBEsol": 1.1, "LDA": 0.96, "HSE06": 2.14}, "last_filled_and_first_empty_levels'_shifts_from_the_polar_phase_eV": {"HSE06": [0.68, 0.55]}, "lowest_sites_found": [{"what": "anion vacancy", "bonded_sites": ["Ca", "Zr", "Zr", "Zr"], "nearest_dopant_A": 2.1, "nearest_vacancy_A": 3.3}, {"what": "anion vacancy", "bonded_sites": ["Zr", "Zr", "Zr", "Zr"], "nearest_dopant_A": 4.2, "nearest_vacancy_A": 3.3}]}, "non-polar orthorhombic (Pbcn)": {"not_found": "The Pbcn phase wasn't found with fewer vacancies, so there was no cell to put these in."}}, "r²SCAN+rVV10_structure_of_the_polar_phase": {"cell_A": [[10.538, 0.0, 0.0], [0.0, 10.123, 0.0], [0.0, 0.0, 10.193]], "fractional_positions": {"Ca": "0.0121 0.0078 0.0054", "Zr": "0.0170 0.0093 0.4985; 0.9858 0.2407 0.2473; 0.9865 0.2404 0.7508; 0.0145 0.5123 0.0020; 0.0173 0.5048 0.4966; 0.9864 0.7416 0.2538; 0.9895 0.7333 0.7345; 0.2338 0.0105 0.2501; 0.2324 0.0088 0.7514; 0.2632 0.2390 0.9975; 0.2657 0.2404 0.4997; 0.2358 0.5096 0.2490; 0.2349 0.5066 0.7516; 0.2666 0.7453 0.9987; 0.2685 0.7434 0.5002; 0.5175 0.0096 0.9963; 0.5170 0.0109 0.4994; 0.4840 0.2432 0.2487; 0.4847 0.2415 0.7485; 0.5114 0.5045 0.0013; 0.5169 0.5081 0.5002; 0.4835 0.7433 0.2516; 0.4844 0.7425 0.7497; 0.7379 0.0134 0.2461; 0.7368 0.0104 0.7473; 0.7666 0.2414 0.9989; 0.7673 0.2425 0.4999; 0.7368 0.5062 0.2511; 0.7359 0.5089 0.7550; 0.7442 0.7368 0.0180; 0.7647 0.7431 0.5007", "O": "0.1371 0.1500 0.1300; 0.1170 0.1459 0.3766; 0.1341 0.1421 0.6233; 0.1247 0.1551 0.8701; 0.0653 0.4149 0.1810; 0.1848 0.4091 0.4277; 0.0681 0.4095 0.6775; 0.1840 0.4147 0.9339; 0.1346 0.6476 0.1247; 0.1183 0.6440 0.3760; 0.1355 0.6430 0.6233; 0.1098 0.6453 0.8735; 0.0723 0.9074 0.2011; 0.1883 0.9135 0.4384; 0.0636 0.9098 0.6832; 0.1805 0.8999 0.9205; 0.3864 0.1059 0.1240; 0.3681 0.1082 0.3745; 0.3851 0.1068 0.6242; 0.3681 0.1030 0.8745; 0.3197 0.3442 0.1786; 0.4347 0.3409 0.4310; 0.3171 0.3407 0.6801; 0.4332 0.3376 0.9283; 0.3901 0.6097 0.1262; 0.3668 0.6065 0.3758; 0.3856 0.6060 0.6257; 0.3626 0.6077 0.8755; 0.3216 0.8450 0.1769; 0.4355 0.8426 0.4281; 0.3189 0.8405 0.6791; 0.4361 0.8422 0.9270; 0.6311 0.1441 0.1242; 0.6179 0.1437 0.3726; 0.6343 0.1456 0.6234; 0.6157 0.1440 0.8739; 0.5678 0.4143 0.1816; 0.6832 0.4097 0.4330; 0.5680 0.4124 0.6837; 0.6843 0.4128 0.9314; 0.6167 0.6442 0.3719; 0.6367 0.6445 0.6291; 0.6091 0.6441 0.8853; 0.5824 0.8932 0.1631; 0.6848 0.9085 0.4241; 0.5693 0.9090 0.6762; 0.6950 0.9103 0.9250; 0.8758 0.1148 0.1297; 0.8683 0.1047 0.3757; 0.8855 0.1080 0.6234; 0.8623 0.1146 0.8698; 0.8186 0.3437 0.1774; 0.9334 0.3403 0.4274; 0.8163 0.3439 0.6785; 0.9300 0.3519 0.9240; 0.8761 0.6084 0.1253; 0.8661 0.6073 0.3769; 0.8851 0.6016 0.6247; 0.8643 0.6404 0.8786; 0.8290 0.8480 0.1674; 0.9350 0.8371 0.4354; 0.8217 0.8416 0.6809"}}, "run_times": ["one phase's search with PET-MAD, and its r²SCAN+rVV10 relaxations in our DFT code, 10 runs (95 atoms): 512 to 3,017 s each on 4 vCPUs (AMD EPYC).", "r²SCAN+rVV10 single points in our DFT code with a vacancy on each distinct site, and relaxations with steps from PET-MAD, 4 runs (94 atoms): 1,132 to 2,015 s each on 8 vCPUs (AMD EPYC, Intel Xeon).", "tighter r²SCAN+rVV10 relaxations of the phases in our DFT code, 4 runs (94 atoms): 76 to 109 s each on 8 vCPUs (Intel Xeon).", "r²SCAN+rVV10 single points in our DFT code, with a search for lower electronic states and Bader charges (94 atoms): 2,597 s on 8 vCPUs (AMD EPYC).", "the phases, bands and saddle relaxed again in r²SCAN, in our DFT code, with steps from PET-MAD (94 atoms): 4,790 s on 8 vCPUs (AMD EPYC).", "tighter r²SCAN relaxations of the phases in our DFT code (94 atoms): 299 s on 8 vCPUs (Intel Xeon).", "r²SCAN single points in our DFT code, with a search for lower electronic states (94 atoms): 817 s on 8 vCPUs (Intel Xeon).", "the phases, bands and saddle relaxed again in PBEsol, in our DFT code, with steps from PET-MAD (94 atoms): 3,172 s on 8 vCPUs (Intel Xeon).", "tighter PBEsol relaxations of the phases in our DFT code (94 atoms): 223 s on 8 vCPUs (Intel Xeon).", "PBEsol single points in our DFT code, with a search for lower electronic states (94 atoms): 266 s on 8 vCPUs (Intel Xeon).", "the phases, bands and saddle relaxed again in LDA, in our DFT code, with steps from PET-MAD (94 atoms): 3,614 s on 8 vCPUs (AMD EPYC).", "tighter LDA relaxations of the phases in our DFT code (94 atoms): 106 s on 8 vCPUs (AMD EPYC).", "LDA single points in our DFT code, with a search for lower electronic states (94 atoms): 93 s on 8 vCPUs (AMD EPYC).", "HSE06 single points in our DFT code, with a search for lower electronic states (94 atoms): 124 s on one H100."]}